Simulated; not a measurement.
{"formula": "SnSb2Te4", "space_group": "R-3m", "property": "shifts of the vibrations at Γ with pressure", "method": {"name": "harmonic modes at Γ, from force constants by displacements in r²SCAN+rVV10, in cells with 1% less and more volume, with the shape and atoms relaxed", "program": "The DFT code, with our own scripts for the modes and their slopes", "known_error": "In our tests on 14 insulators without moments, half of 62 measured slopes, all under 10 cm⁻¹ per GPa, were met within 0.4, and nine in ten within 1.1."}, "notes": ["A Grüneisen parameter is −d ln ν/d ln V, and a slope is that times the frequency over the bulk modulus, both at zero pressure and 0 K.", "Under 50 cm⁻¹ neither a Grüneisen parameter nor a slope counts as a value, since a small error in the forces can change them much.", "In our tests, two codes' Grüneisen parameters differed by up to 0.15 for lines above 170 cm⁻¹, and mostly by up to 0.4 for those from 90 to 150, and none under 90 was compared. For a line near 90 cm⁻¹ that pressure softens fast, they were −5.9 and −4.4.", "Polar modes are taken at their transverse frequencies.", "The values leave out spin–orbit coupling.", "The remaining notes are on the crystal's structure and ground state.", "Without spin–orbit coupling, a narrow gap in r²SCAN+rVV10 of a compound of Sb, Te, Hg or Tl can be too wide as well as too narrow.", "With spin–orbit coupling a gap in r²SCAN+rVV10 is usually too narrow, so it needn't be nearer the real one than the gap without."], "structure": {"cell": {"a": 4.337, "c": 41.917}, "sites": [["Sn", "3a", 0, 0, 0], ["Sb", "6c", 0, 0, 0.4254], ["Te", "6c", 0, 0, 0.1317], ["Te", "6c", 0, 0, 0.2884]], "relaxed_in": "r²SCAN+rVV10", "starting_structure": "a calculated one from the Materials Project"}, "values": {"highest_mode_slope_cm-1_per_GPa": 2.8, "highest_mode_gruneisen_parameter": 0.5, "least_gruneisen_parameter_of_modes_from_50_cm-1": -0.1, "modes": [{"frequency_cm-1": 34, "symmetry": "Eg", "allowed_in": "Raman", "gruneisen_parameter": null, "slope_cm-1_per_GPa": null, "kinetic_energy_and_motion": "Sb 59%, Te 41%"}, {"frequency_cm-1": 45, "symmetry": "Eu", "allowed_in": "infrared", "gruneisen_parameter": null, "slope_cm-1_per_GPa": null, "kinetic_energy_and_motion": "Sb 47%, Te 42%; stretches Sb–Te"}, {"frequency_cm-1": 51, "symmetry": "A1g", "allowed_in": "Raman", "gruneisen_parameter": 2.7, "slope_cm-1_per_GPa": 4.3, "kinetic_energy_and_motion": "Te 62%, Sb 38%"}, {"frequency_cm-1": 61, "symmetry": "Eu", "allowed_in": "infrared", "gruneisen_parameter": 1.0, "slope_cm-1_per_GPa": 2.0, "kinetic_energy_and_motion": "Sn 56%, Te 30%"}, {"frequency_cm-1": 83, "symmetry": "A2u", "allowed_in": "infrared", "gruneisen_parameter": 0.5, "slope_cm-1_per_GPa": 1.2, "kinetic_energy_and_motion": "Te 71%, Sn 18%"}, {"frequency_cm-1": 99, "symmetry": "Eg", "allowed_in": "Raman", "gruneisen_parameter": 1.5, "slope_cm-1_per_GPa": 4.6, "kinetic_energy_and_motion": "Te 85%; stretches Sb–Te"}, {"frequency_cm-1": 106, "symmetry": "Eg", "allowed_in": "Raman", "gruneisen_parameter": 1.4, "slope_cm-1_per_GPa": 4.8, "kinetic_energy_and_motion": "Te 74%, Sb 26%; stretches Sb–Te"}, {"frequency_cm-1": 108, "symmetry": "Eu", "allowed_in": "infrared", "gruneisen_parameter": 0.8, "slope_cm-1_per_GPa": 2.7, "kinetic_energy_and_motion": "Te 69%, Sn 19%"}, {"frequency_cm-1": 113, "symmetry": "A1g", "allowed_in": "Raman", "gruneisen_parameter": 0.7, "slope_cm-1_per_GPa": 2.6, "kinetic_energy_and_motion": "Te 100%"}, {"frequency_cm-1": 118, "symmetry": "A2u", "allowed_in": "infrared", "gruneisen_parameter": -0.1, "slope_cm-1_per_GPa": -0.3, "kinetic_energy_and_motion": "Sn 59%, Te 36%"}, {"frequency_cm-1": 159, "symmetry": "A2u", "allowed_in": "infrared", "gruneisen_parameter": 0.4, "slope_cm-1_per_GPa": 2.2, "kinetic_energy_and_motion": "Sb 55%, Te 35%; stretches Sb–Te"}, {"frequency_cm-1": 166, "symmetry": "A1g", "allowed_in": "Raman", "gruneisen_parameter": 0.5, "slope_cm-1_per_GPa": 2.8, "kinetic_energy_and_motion": "Sb 62%, Te 38%; stretches Sb–Te"}], "bulk_modulus_GPa": 32, "percent_change_of_axes_for_1_percent_of_volume": {"a": 0.19, "c": 0.61}}, "measured": ["Measured: bulk modulus 31.6 GPa (300 K, high-pressure powder XRD)."], "ground_state": {"method": "r²SCAN+rVV10", "program": "dft", "energy_above_hull_meV_per_atom": 1, "magnetic_order": "none"}, "notes_on_the_results": {"notes": ["A separate calculation of its harmonic spectrum, by frozen waves, found no imaginary mode at its own wavevectors."]}, "run_times": {"this_property": ["r²SCAN+rVV10 relaxation in a fixed cell, 7 runs (7 atoms, 196 k-points): from 4 s (1 step) to 10 s (4 steps) on 16 vCPUs (AMD EPYC), summing to 47 s.", "r²SCAN+rVV10 finite-difference Γ-point phonons with their ground state, 4 runs (7 atoms): from 36 s (196 k-points) to 2.0 min (784 k-points) on 16 vCPUs (AMD EPYC), summing to 6.3 min.", "Together these used 1.9 vCPU-hours."]}}